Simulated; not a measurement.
{"reaction": "AsBr2 → AsBr + Br", "what": "Loss of Br from arsenic dibromide as a radical, in the gas", "about": "Each species is calculated as one uncharged molecule in vacuum, in its lowest form found, whatever its form in a real solid, liquid or vapour. Molecules are chosen to fill series, and some have never been made.", "series": ["Loss of Br from MBr2 as a radical, in the gas", "Loss of X from AsX2 as a radical, in the gas", "Loss of Br from AsBrₙ as a radical, in the gas"], "method": {"program": "Our DFT code, in Gaussian basis sets, with all electrons and scalar relativity (X2C).", "structures": "Shapes, conformers and spins were searched with the learned potential OrbMol-v2. The lowest few of each spin were then relaxed in PBE0-D3(BJ), which also gave the harmonic vibrations. That used x2c-TZVPPall on C and H, and the energies' basis on other atoms.", "energies": "Single points on those structures, each with a search for lower electronic states, in x2c-TZVPPall (quadruple zeta from K on) with added diffuse functions, and with no counterpoise correction. Open shells are unrestricted, and so is a singlet where that lowers it. Each species has the spin that is lowest in ωB97M-V, which is the main method. ωB97M(2) is a double hybrid.", "CCSD(T)": "On restricted Hartree–Fock orbitals, in x2c-TZVPPall, plus MP2's change on going to x2c-QZVPPall with added diffuse functions. Hf to Hg instead have cc-pwCVTZ-PP and cc-pwCVQZ-PP, with core potentials. The valence is correlated, with any shells just under it, and the rest is frozen. It isn't extrapolated to a complete basis.", "ωB97M-V in PySCF": "A repeat in a second code, PySCF, on the same structures, in def2-TZVPPD, which has core potentials beyond Kr and otherwise no relativity.", "thermal_terms": "An ideal gas at 1 bar, of rigid rotors with PBE0-D3(BJ)'s unscaled harmonic vibrations. The entropy of modes under about 100 cm⁻¹ is damped by Grimme's formula. Only one conformer counts, so entropies and free energies of floppy molecules are rough. All the methods share these terms, and the spin–orbit shift.", "charges_and_bond_orders": "Intrinsic charges and spin populations come from our DFT code's own form of intrinsic atomic orbitals, and bond orders are Wiberg–Mayer indices in similar orbitals.", "spin_orbit_coupling": "Only degenerate radicals' first-order lowering is counted, from their PBE0 orbitals, or for a free atom from our DFT code's built-in PBE atom."}, "check_against_measurements": "On 36 measured main-group bond enthalpies (nearly all to H, halogens or alkyls, and none of them to Ga or In), ωB97M-V is off by a mean of 10 kJ/mol (3.1%), and passes the marks that were set beforehand. Its changes between like molecules are 18% off, and 40 of the 40 clear ones have the right sign. The other methods' mean errors are PBE0-D3(BJ) 4.7% on 39, r²SCAN-D4 5.4% on 39, ωB97M(2) 3.3%, CCSD(T) 3.3% on 38. Cases that the two ωB97M functionals were probably fitted to don't count for those.", "check_of_the_search": "Of 139 random reactions that were searched again, with 2.5 times the effort and other random starts, 0 of 263 species and 2 of 32 saddles came out over 4 kJ/mol lower. The largest fall in a barrier was 41 kJ/mol (13%). The reaction enthalpies moved by a mean of 0.1 kJ/mol (0.04%). That leaves out 1 whose repeat hadn't ended.", "products_less_reactants": {"enthalpy_at_298_K_kJ_per_mol": {"ωB97M-V": 242.3, "PBE0-D3(BJ)": 258.4, "r²SCAN-D4": 261.3, "ωB97M(2)": 250.7, "CCSD(T)": 242.4, "ωB97M-V in PySCF": 246.2}, "agreement": "The 6 values agree on its sign. They span 19 kJ/mol, or 8% of ωB97M-V's.", "its_parts_kJ_per_mol": {"ωB97M-V electronic energy": 258.5, "spin–orbit shift": -16.6, "PBE0-D3(BJ) zero-point energy": -2.3, "heating to 298 K": 2.8}, "PBE0-D3(BJ)_entropy_at_298_K_J_per_mol_K": 112, "ωB97M-V_Gibbs_energy_at_1_bar_kJ_per_mol": {"298 K": 209, "500 K": 186, "700 K": 163}, "D3(BJ)_dispersion's_part_of_PBE0's_value_kJ_per_mol": 5.9}, "the_broken_bond_in_PBE0-D3(BJ)": {"ligand": "Br", "distances_Å": {"As–Br": 2.313}, "bond_order": 1.07, "relaxed_force_constant_N_per_m": 203, "ligand's_intrinsic_charge_e": -0.18, "ligand's_Bader_charge_e": -0.36, "electronic_energy_to_part_the_unrelaxed_fragments_kJ_per_mol": 274, "their_relaxation_afterwards_kJ_per_mol": {"the rest": 0, "the ligand": 0}}, "ceilings_on_the_rate": {"method": "A rough ceiling, as no path was searched: the equilibrium constant, times the rate at which the two products would rejoin if every collision of hard spheres 5 Å across did so, and at most kT/h. A barrier to rejoining, a change of spin or the need to line up makes the real rate lower, perhaps by powers of ten. It's the forward rate alone, in the high-pressure limit, so a small molecule at a reactor's pressure can be far slower, and a surface far faster. The rates aren't checked against measurements, and an error of 10 kJ/mol changes one 8-fold at 300 °C. The methods share their entropies, whose error can be tenfold too, and isn't in the spread.", "200 °C": {"log10_of_the_rate_per_s": {"ωB97M-V": -11.1, "PBE0-D3(BJ)": -12.9, "r²SCAN-D4": -13.2, "ωB97M(2)": -12.1, "CCSD(T)": -11.2}, "spread_across_methods_in_powers_of_ten": 2.1, "in_ωB97M-V": {"set_by": "the products' parting", "ΔH_kJ_per_mol": 243, "log10_of_the_prefactor_of_exp(−ΔH/RT)_per_s": 15.6}}, "300 °C": {"log10_of_the_rate_per_s": {"ωB97M-V": -6.5, "PBE0-D3(BJ)": -7.9, "r²SCAN-D4": -8.2, "ωB97M(2)": -7.3, "CCSD(T)": -6.5}, "spread_across_methods_in_powers_of_ten": 1.7, "in_ωB97M-V": {"set_by": "the products' parting", "ΔH_kJ_per_mol": 243, "log10_of_the_prefactor_of_exp(−ΔH/RT)_per_s": 15.6}}, "400 °C": {"log10_of_the_rate_per_s": {"ωB97M-V": -3.2, "PBE0-D3(BJ)": -4.5, "r²SCAN-D4": -4.7, "ωB97M(2)": -3.9, "CCSD(T)": -3.2}, "spread_across_methods_in_powers_of_ten": 1.5, "in_ωB97M-V": {"set_by": "the products' parting", "ΔH_kJ_per_mol": 243, "log10_of_the_prefactor_of_exp(−ΔH/RT)_per_s": 15.6}}}, "species": [{"species": "AsBr2", "name": "arsenic dibromide", "formula": "AsBr2", "spin": "doublet", "⟨S²⟩_in_ωB97M-V": 0.754, "starts_relaxed": {"by the learned potential": 8, "by DFT, until clearly higher": 3}, "in_PBE0-D3(BJ)": {"bonds_to_the_centre": [{"ligand": "Br", "count": 2, "distances_Å": {"As–Br": 2.312}, "bond_order": 1.07, "relaxed_force_constant_N_per_m": 203, "ligand's_intrinsic_charge_e": -0.18}], "angles_degrees": {"Br–As–Br": [102]}, "centre's_charge_e": {"intrinsic": 0.36, "Bader": 0.72}, "centre's_intrinsic_spin_population": 0.86, "dipole_moment_D": 1.23, "highest_filled_level_eV": -6.53, "orbital_gap_eV": 3.12, "zero_point_energy_kJ_per_mol": 4.2, "entropy_at_298_K_J_per_mol_K": 323, "strongest_harmonic_infrared_bands_[cm⁻¹,km/mol]": [[298, 69]], "atoms_Å": "As 0.000 0.000 0.000; Br -0.711 -0.347 2.173; Br 1.921 -1.286 -0.084"}}, {"species": "AsBr", "name": "arsenic monobromide", "formula": "AsBr", "spin": "triplet", "⟨S²⟩_in_ωB97M-V": 2.005, "spins_tried": ["singlet", "triplet"], "starts_relaxed": {"by the learned potential": 18, "by DFT, until clearly higher": 2}, "in_PBE0-D3(BJ)": {"bonds_to_the_centre": [{"ligand": "Br", "count": 1, "distances_Å": {"As–Br": 2.292}, "bond_order": 1.21, "relaxed_force_constant_N_per_m": 224, "ligand's_intrinsic_charge_e": -0.15}], "centre's_charge_e": {"intrinsic": 0.15, "Bader": 0.37}, "centre's_intrinsic_spin_population": 1.86, "dipole_moment_D": 1.04, "highest_filled_level_eV": -6.68, "orbital_gap_eV": 3.7, "zero_point_energy_kJ_per_mol": 1.9, "entropy_at_298_K_J_per_mol_K": 259, "strongest_harmonic_infrared_bands_[cm⁻¹,km/mol]": [[314, 24]], "atoms_Å": "As 0.000 0.000 0.000; Br 1.447 -0.526 -1.698"}}, {"species": "Br", "name": "bromine atom", "formula": "Br", "smiles": "[Br]", "spin": "doublet", "⟨S²⟩_in_ωB97M-V": 0.752}], "run_times": ["search over shapes, conformers and spins, with the learned potential OrbMol-v2, 2 runs (2 to 3 atoms): 10 to 12 s each on 4 vCPUs (AMD EPYC).", "PBE0-D3(BJ) relaxations and vibrations, in our DFT code, 3 runs (1 to 3 atoms): 7 to 242 s each on 4 vCPUs (AMD EPYC, Intel Xeon).", "single points in four functionals, with PBE0's charges and bond orders, in our DFT code, 3 runs (1 to 3 atoms): 12 to 58 s each on 4 vCPUs (AMD EPYC, Intel Xeon).", "CCSD(T) in a triple-zeta basis, and MP2 in a quadruple-zeta one, in our DFT code (3 atoms): 23 s on 8 vCPUs (AMD EPYC).", "CCSD(T) in a triple-zeta basis, and MP2 in a quadruple-zeta one, in our DFT code, 2 runs (1 to 2 atoms): 4 to 8 s each on 4 vCPUs (AMD EPYC).", "PBE0-D3(BJ) single points of the two unrelaxed fragments, in our DFT code (2 atoms): 5 s on 4 vCPUs (AMD EPYC)."]}